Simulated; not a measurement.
{"formula": "C12H7CuN6O2", "space_group": "P2_1", "property": "orbital make-up of the electronic states", "method": {"name": "r²SCAN+rVV10, with Löwdin's projections of the states", "program": "our DFT code", "known_error": "In our tests on 61 crystals, our DFT code and VASP agreed within 0.05 eV on a centre and 1 point on a share nine times in ten, but another choice of orbitals often changes a share by 10 to 60% of itself, and typically moves a centre by 0.1 eV, or by 0.3 for an early metal's d and 0.7 for a metal's p."}, "notes": ["Our DFT code projects the states on free atoms' orbitals, made orthogonal by Löwdin's method, and our own script averages over energy, so counts and shares are approximate.", "A shell's centre is the mean energy of the middle 80% of its filled states, over all its element's atoms, and its marks are the means around their 10% and 90% points. Its count includes its share of the bonds, so a formally empty shell has one too.", "What a shell has below the lowest energy that is counted, as in the 2s bands of N, O and F, is left out, so its count can be short.", "Energies are from the valence-band top, and states are counted down to −12 eV. A shell may have gaps between its marks, so its centre is a mean and needn't be a level. Weight in a distant band can pull a mark far out, and the centre too.", "The shares of the highest filled and the lowest empty state are means over any states that are degenerate with them. Those within 0.3 eV can differ, since a flatter band nearby can outweigh that state.", "The rest of the states lies in shells that aren't named, such as most elements' outer s, or in no orbital, as between the atoms. Most metals' empty p shells aren't projected on, so their neighbours' counts and shares take in part of that weight.", "The remaining notes are on the crystal's structure and ground state.", "r²SCAN+rVV10 puts Cu's and Ag's filled d levels too high, so such a compound's gap is typically 0.6 to 1.1 eV too narrow, and can close."], "structure": {"cell": {"a": 5.244, "b": 15.206, "c": 8.202, "beta": 103.57}, "sites": [["Cu", "2a", 0.1311, -0.0056, 0.4134], ["C", "2a", 0.1018, 0.4549, 0.2091], ["C", "2a", 0.1059, 0.7249, 0.1614], ["C", "2a", 0.1967, 0.6463, 0.4986], ["C", "2a", 0.2885, 0.3536, 0.6865], ["C", "2a", 0.3352, 0.7484, 0.3035], ["C", "2a", 0.3557, 0.4638, 0.3215], ["C", "2a", 0.3573, 0.8257, 0.0626], ["C", "2a", 0.3678, 0.7104, 0.4617], ["C", "2a", 0.4051, 0.0494, 0.1366], ["C", "2a", 0.4211, 0.2337, 0.4044], ["C", "2a", 0.426, 0.584, 0.9627], ["C", "2a", 0.4825, 0.8095, 0.2395], ["O", "2a", 0.0651, 0.1713, 0.8359], ["O", "2a", 0.4308, 0.8726, 0.9625], ["N", "2a", 0.0682, 0.592, 0.5384], ["N", "2a", 0.0986, 0.3946, 0.6388], ["N", "2a", 0.1293, 0.7745, 0.0263], ["N", "2a", 0.2493, 0.2521, 0.2927], ["N", "2a", 0.2727, 0.0235, 0.2199], ["N", "2a", 0.4408, 0.9726, 0.589], ["H", "2a", -0.0218, 0.4115, 0.2635], ["H", "2a", 0.0083, 0.5195, 0.188], ["H", "2a", 0.0028, 0.7694, 0.9104], ["H", "2a", 0.1257, 0.4273, 0.0908], ["H", "2a", 0.2268, 0.5592, 0.9152], ["H", "2a", 0.4264, 0.6556, 0.9532], ["H", "2a", 0.5, 0.0655, 0.9062]], "relaxed_in": "r²SCAN+rVV10", "starting_structure": "a measured one from the Crystallography Open Database"}, "values": {"filled_shells": {"Cu 3d": {"electrons_per_atom": 9.6, "centre_eV": -0.74, "lower_mark_eV": -4.0, "upper_mark_eV": -0.1}, "C 2p": {"electrons_per_atom": 2.5, "centre_eV": -6.13, "lower_mark_eV": -9.8, "upper_mark_eV": -2.7}, "O 2p": {"electrons_per_atom": 4.6, "centre_eV": -4.33, "lower_mark_eV": -7.6, "upper_mark_eV": -1.7}, "N 2p": {"electrons_per_atom": 3.7, "centre_eV": -5.05, "lower_mark_eV": -8.5, "upper_mark_eV": -2.5}, "H 1s": {"electrons_per_atom": 0.6, "centre_eV": -6.62, "lower_mark_eV": -8.8, "upper_mark_eV": -3.9}}, "shares_within_0.3_eV_of_the_valence_band_top_percent": {"Cu 3d": 72, "C 2p": 11, "N 2p": 9, "O 2p": 1, "the rest": 6}, "shares_within_0.3_eV_of_the_conduction_band_bottom_percent": {"C 2p": 58, "O 2p": 21, "N 2p": 16, "Cu 3d": 2, "the rest": 3}, "shares_of_the_highest_filled_state_percent": {"Cu 3d": 58, "C 2p": 19, "N 2p": 15, "O 2p": 2, "the rest": 5}, "shares_of_the_lowest_empty_state_percent": {"C 2p": 60, "O 2p": 19, "N 2p": 17, "Cu 3d": 2, "the rest": 2}}, "ground_state": {"method": "r²SCAN+rVV10", "program": "our DFT code", "energy_above_hull_meV_per_atom": 294, "magnetic_order": "none"}, "notes_on_the_results": {"notes": ["The remaining notes are on the crystal's structure and ground state.", "Its volume ends 7% smaller than in the measured structure from which it began. The calculation leaves out thermal and zero-point expansion."]}, "run_times": {"this_property": ["Our DFT code, r²SCAN+rVV10 single point with density of states (56 atoms, 60 k-points, 308-point k-mesh for the density of states): 3.4 min on 16 vCPUs (AMD EPYC)."]}}